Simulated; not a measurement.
{"formula": "PdGeSb", "space_group": "P2_1/c", "property": "plasma frequency and Fermi velocity", "method": {"name": "r²SCAN", "program": "The DFT code and BoltzTraP2 26.3.1", "known_error": "In our tests on 28 metals, its plasma frequencies missed the measured ones by 13% in the median and were mostly too high, most of all in the magnets Fe and FeSn, at 1.7 and 2.6 times the measured."}, "notes": ["BoltzTraP2 interpolated the bands from 4884 irreducible k-points. The sums over the Fermi surface are at 300 K, without spin–orbit coupling. The plasma frequency is Drude's, unscreened. All electrons are taken to have one mean free path λ, which isn't calculated. Correlations that make electrons heavier are left out."], "structure": {"cell": {"a": 6.629, "b": 6.495, "c": 6.603, "beta": 120.17}, "sites": [["Pd", "4e", 0.2222, 0.0073, 0.0026], ["Ge", "4e", 0.155, 0.1402, 0.3234], ["Sb", "4e", 0.3376, 0.6257, 0.1862]], "relaxed_in": "r²SCAN", "starting_structure": "a calculated one from the Alexandria database"}, "values": {"plasma_frequency_eV": 2.09, "rms_fermi_velocity_1e5_m_per_s": 5.2, "resistivity_times_mean_free_path_1e-16_ohm_m2": 64.7, "lowest_plasma_frequency_eV": 1.92, "highest_plasma_frequency_eV": 2.18, "resistivity_times_mean_free_path_along_best_axis_1e-16_ohm_m2": 57.5, "resistivity_times_mean_free_path_along_worst_axis_1e-16_ohm_m2": 77.3}, "ground_state": {"method": "r²SCAN", "program": "dft", "energy_above_hull_meV_per_atom": 34, "magnetic_order": "none"}, "notes_on_the_results": {"notes": ["The plasma frequency is 2.18 eV along b, 2.15 at 13° from c and 1.92 at 13° from the normal to the bc plane, with a root mean square of 2.09. On their own k-mesh, these sums have 0.13 states per eV and atom at the Fermi level.", "The resistivity times λ is 57.5 × 10⁻¹⁶ Ω m² along b, 62.4 at 4° from [10−1] and 77.3 at 4° from [101], with a harmonic mean of 64.7."]}, "run_times": {"this_property": ["r²SCAN single point with band energies, 14 runs (12 atoms, 180 k-points): from 15 s (bands at 92 k-points) to 50 s (bands at 977 k-points) on 16 vCPUs (AMD EPYC), summing to 7.6 min.", "BoltzTraP2, band interpolation and Boltzmann transport, 4 runs (12 atoms, 6 bands): from 6 s (92 irreducible k-points) to 19 s (1,818 irreducible k-points) on 4 vCPUs (AMD EPYC), summing to 38 s.", "BoltzTraP2, band interpolation and Boltzmann transport (12 atoms, 6 bands, 4,884 irreducible k-points): 2.4 min on 32 vCPUs (AMD EPYC).", "Together these used 3.3 vCPU-hours."]}}